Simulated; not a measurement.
{"film": "amorphous InGaZnO₄", "defect": "one N in place of an O", "series": "N atoms in place of O in amorphous InGaZnO₄, from site to site", "method": "Plane-wave PAW DFT in our DFT code, at the one k-point (¼, ¼, ¼) and at the film's own fixed lattice. r²SCAN found the structures, with the middle of a smooth cutoff at 330 eV in the searches and then at 540 eV. HSE06, DD-PBE0 and HISS are single points at those structures, at 510 eV. DD-PBE0 has 1/ε∞ = 0.276 of exact exchange, by the film's calculated ε∞, and HISS is a double range-separated hybrid. An even number of electrons was relaxed without spin, and then tested for a lower magnetic state in r²SCAN, but not in the hybrids. \"HSE06, relaxed\" is no single point, but has each structure converged again in HSE06. At each charge DFT relaxed starting structures about the site. Where a first round of those gave a form of the wanted sort, with an even number of electrons, a learned potential proposed more. The lowest form of that sort was taken, which needn't be the lowest in the cell. Where hops were searched, it then settled, step by step, into any lower minimum that it reaches with its charge kept, either over less than 0.2 eV or, if that minimum is no hop away, by a way no higher than its lowest hop. The film wasn't annealed about it. At −1 it's the ion N³⁻ at the chosen O's site, or within 2.5 Å of it. At 0 that N has one hole, and at +1 it's bonded to a neighbouring O, wherever the two then lie. A lone N with two holes, or one that is bonded to several O, wasn't searched. A single hole counts as trapped if two atoms have at least 0.45 of its spin in r²SCAN, by Hirshfeld's moments. r²SCAN tends to spread a hole, and to distort the film too little about it. It may find none where a hybrid would, and the hybrids' single points may bind one too weakly. That, or a missed form, would make the correlation energy U too low. A formation energy has the Fermi level at the same method's conduction edge, counts N from ½N₂ and O from ½O₂ at rest, and has Kumagai and Oba's correction for a charge's images. A level (q/q′) is the Fermi level at which those charges' lowest forms tie. Unless they say otherwise, levels are counted from the same method's conduction edge in the perfect cell, with its atoms at rest, so a positive one is in the band. The valence edge is that cell's highest filled level, and a level under it means that the holes would rather be in the band. Two charges' forms may lie at different places, and what is calculated from both then includes the energy of that move. The edges are from a 2×2×2 mesh through Γ. Electrons that spread over more than a quarter of the atoms are the band's, and give no value. Atoms' charges and spins, lengths and harmonic wavenumbers are r²SCAN's, the last with all but the defect's own atoms held. A free energy adds the ideal gases, those atoms' modes and an O₂'s spin states, less the chosen O's three modes for each O of the film that those atoms include or replace, and no other change in the film's vibrations or edges. To see whether the glass itself had relaxed, each of r²SCAN's forms was undone and relaxed, which can miss a gain. A form one hop away wasn't, and may include one. It's the end of a hop that was recorded, and others may end lower. In, Ga and Zn count as bonded to O, F or N within 2.65, 2.35 and 2.5 Å, and to Cl within 0.35 more. Two anions are bonded within 2.1 Å, or 2.3 with Cl. A metal's count of O leaves out an added O₂. Its bond to O is broken or made if it passes that length by 0.15 Å on both sides. Coordinates are in Å from the middle of the defect's anions, or from the O that has most of a lone hole, as are a form's distances to the chosen site and to other forms. The film's change leaves out any atom that is added or taken out, with its bonds.", "film's_making": "The film is modelled by 8 cubic, periodic and stoichiometric cells of 168 atoms, with no surface and no hydrogen of their own. A learned potential cooled each from a melt, at 10 K/ps from 1,900 to 700 K, at no pressure. r²SCAN relaxed the cells to zero pressure, though a cube keeps a shear stress of about 1 GPa, and aged them: it put a vacancy (neutral, and +2) or a proton at each O, or a hydride beside each metal atom, relaxed, undid that and relaxed again, and kept any form that was over 0.04 eV lower with no O–O or metal–metal bond. A wider search can still find lower ones. A sputtered or ALD film isn't made so, and its structure may differ.", "known_errors": "At 30 sites of ten such defects in three compositions, r²SCAN's search was repeated with up to twice the starts and other random shakes. Of their 55 forms, 51 kept their energy within 0.05 eV. The other four differed by 0.3 to 0.5 eV (20 to 35% of r²SCAN's mean gap), two each way, so a search can miss a lower form. In cells four times as large, relaxed again in r²SCAN at the lower cutoff and with no new search, 55 formation energies moved by 0.13 eV, and 39 levels by 0.12 (root mean squares; both about 9% of that gap). Those of charged added O, of two holes and of two trapped electrons moved by up to 0.5. At the same structures, 16 r²SCAN levels differed in VASP by 0.04 eV, and 47 formation energies by 0.08 (root mean squares; 3 and 6% of that gap). From each method's conduction edge, 27 two-electron levels of added O, and of N, F or Cl in an O's place, lay on average 0.60 eV higher in r²SCAN than in the RPA with G₀W₀'s edge, and 0.42 higher in HSE06 (20 and 14% of G₀W₀'s gap). DD-PBE0's and HISS's differed from the RPA's by 2 and 4% of it (root mean squares).", "lab_check": "No energy or level of this defect in an amorphous film was compared with a measurement, so those and their trends with composition are unchecked. In crystals, the enthalpies of making Zn₃N₂, GaN and InN from their metals' oxides and N₂, with O₂ given off, were compared with measured ones, at 298 K and with r²SCAN's harmonic modes. HSE06's were 8% too low (0.39 eV for each N; a root mean square), which misses our bar of 0.2 eV, DD-PBE0's 8%, r²SCAN's 6% and HISS's 3%. HSE06's changes between metals were off by 22% of the measured changes, within our bar of 50%. In crystalline ZnO, the (0/−1) level's depth under the conduction edge was compared with a measured optical threshold. HSE06's was 45% too shallow (0.95 eV), which misses our bar of 0.3 eV, r²SCAN's 72%, DD-PBE0's 30% and HISS's 27%, though a threshold can overstate a level's depth. There HSE06 puts most of the neutral form's hole on N, as is observed. The level's change between oxides is unchecked. HSE06's gap of amorphous InGaZnO₄ is 21% under measured ones, and DD-PBE0's and HISS's are 8 to 9% over.", "cell": {"atoms": "In24 Ga24 Zn24 O96", "side_Å": 12.92, "film's_density_g/cm³": 5.84}, "site": "cell 8, site 126 (Ga2Zn), an O that was chosen at random, apart from its cell's others", "that_O_in_the_perfect_film": {"its_metals_(and_how_many_O_each_has)": "Ga at 1.84 Å (4 O), Ga at 1.88 Å (4 O), Zn at 2.03 Å (4 O)", "Bader_charge_e": -1.33, "electron's_potential_energy_over_the_mean_at_O_eV": -0.08, "atoms_within_3.5_Å_of_it_xyz": "O 0.00 0.00 0.00; Ga 0.17 -1.39 -1.19; Ga 1.04 1.57 -0.08; Zn -1.73 1.03 -0.28; O -0.59 2.59 -0.21; In 1.31 -0.96 2.15; O 1.79 -2.12 -0.67; O 2.20 1.21 -1.50; O -0.42 0.15 2.89; O -2.78 -0.07 1.09; O -1.22 -2.60 -0.96; O 0.32 -0.89 -2.89; O 2.81 0.10 1.17; O -0.08 -2.42 1.87; O 1.49 2.39 1.50; O -2.93 0.15 -1.60"}, "cell's_gap_eV": {"r²SCAN": 1.45, "HSE06": 2.57, "DD-PBE0": 3.51, "HISS": 3.45, "HSE06, relaxed": 2.63}, "calculated_static_permittivity_in_the_correction": 13.1, "charges": [{"charge": "+1", "starting_structures": "33, of which 1 shared their charge with a band, or had no bond to hold it", "it_is": "N bonded to an O", "bonds": ["O–N at 1.496 Å"], "its_anions": [{"atom": "O", "its_metals_(and_how_many_O_each_has)": "In at 2.15 Å (6 O), In at 2.24 Å (6 O)", "Bader_charge_e": -0.83}, {"atom": "N", "its_metals_(and_how_many_O_each_has)": "Ga at 1.92 Å (3 O), Ga at 1.94 Å (3 O), Zn at 2.03 Å (3 O)", "Bader_charge_e": -0.97}], "from_the_chosen_site_Å": 0.97, "film's_change": {"furthest_move": "O by 1.26 Å", "move_over_0.5_Å": "2 O and 1 Ga", "bonds_broken": "1 Ga–O", "bonds_made": "1 Ga–O"}, "atoms_within_3.5_Å_xyz": "O -0.02 -0.08 0.74; N 0.02 0.08 -0.74; Ga 1.16 1.63 -1.02; Zn -1.62 1.12 -1.32; In 1.73 -1.30 1.03; Ga 0.34 -1.35 -1.98; In -1.66 -1.35 1.59; O -2.70 -0.04 0.12; O 0.22 -2.71 1.10; O -0.42 2.65 -1.32; O 1.68 2.44 0.54; O 3.12 0.07 0.24; O 1.97 -2.06 -1.40; O -1.01 -2.61 -1.88", "its_own_atoms'_wavenumbers_cm⁻¹": [843, 675, 535, 440, 385, 288], "highest_filled_Kohn–Sham_level,_where_it's_over_the_valence_edge_and_lies_at_the_defect,_from_the_conduction_edge_eV": {"r²SCAN": -1.27, "HSE06": -2.3, "DD-PBE0": -3.23, "HISS": -3.18, "HSE06, relaxed": -2.25}, "formation_energy_eV": {"r²SCAN": 5.54, "HSE06": 5.68, "DD-PBE0": 6.13, "HISS": 6.36, "HSE06, relaxed": 5.71}, "of_which_the_images'_correction_in_r²SCAN_eV": 0.12, "to_add_for_a_free_energy_eV": {"against": "1 bar of N₂ and 0.2 bar of O₂"}}, {"charge": "0", "starting_structures": "7, of which 1 shared their charge with a band, or had no bond to hold it", "its_anions": [{"atom": "N", "its_metals_(and_how_many_O_each_has)": "Ga at 1.87 Å (3 O), Ga at 1.91 Å (3 O), Zn at 1.97 Å (3 O)", "Bader_charge_e": -1.21, "spin": 0.73}], "atoms_with_at_least_0.1_of_the_hole's_spin": [{"atom": "N", "its_metals_(and_how_many_O_each_has)": "Ga at 1.87 Å (3 O), Ga at 1.91 Å (3 O), Zn at 1.97 Å (3 O)", "Bader_charge_e": -1.21, "spin": 0.73, "is_the_defect's_own_atom": true}], "from_the_chosen_site_Å": 0.19, "film's_change": {"furthest_move": "O by 0.16 Å"}, "atoms_within_3.5_Å_xyz": "N 0.00 0.00 0.00; Ga 0.25 -1.52 -1.05; Ga 1.16 1.51 0.12; Zn -1.66 1.05 -0.15; O -0.47 2.64 0.03; O 2.28 1.18 -1.35; O 0.42 -0.98 -2.75; O 1.90 -2.22 -0.56; In 1.46 -1.07 2.36; O -2.71 -0.10 1.24; O -0.28 0.11 3.00; O -0.02 -2.38 1.88; O -1.17 -2.72 -0.87; O 2.88 0.05 1.32; O -2.88 0.16 -1.45; O 1.63 2.37 1.67; In -2.94 -1.66 -0.44", "formation_energy_eV": {"r²SCAN": 4.74, "HSE06": 4.82, "DD-PBE0": 4.83, "HISS": 4.9, "HSE06, relaxed": 4.82}}, {"charge": "−1", "starting_structures": "22", "it_is": "a nitride ion", "its_anions": [{"atom": "N", "its_metals_(and_how_many_O_each_has)": "Ga at 1.85 Å (3 O), Ga at 1.88 Å (3 O), Zn at 1.98 Å (3 O), In at 2.28 Å (4 O)", "Bader_charge_e": -1.62}], "from_the_chosen_site_Å": 0.17, "film's_change": {"furthest_move": "Zn by 0.36 Å", "bonds_made": "1 Zn–O"}, "atoms_within_3.5_Å_xyz": "N 0.00 0.00 0.00; Ga 0.10 -1.33 -1.28; Ga 0.94 1.61 -0.25; Zn -1.71 0.95 -0.25; In 1.06 -0.74 1.87; O -0.69 2.70 -0.21; O 1.74 -2.15 -0.91; O -0.64 0.21 2.84; O 2.11 1.34 -1.68; O -0.16 -2.42 1.86; O 2.88 0.07 1.09; O 1.43 2.37 1.38; O -1.29 -2.60 -1.07; O -2.94 -0.08 1.03; O 0.22 -0.86 -3.02; O -3.02 0.19 -1.67; In 3.28 -0.77 -0.85", "its_own_atoms'_wavenumbers_cm⁻¹": [763, 539, 512], "highest_filled_Kohn–Sham_level,_where_it's_over_the_valence_edge_and_lies_at_the_defect,_from_the_conduction_edge_eV": {"r²SCAN": -0.97, "HSE06": -1.89, "DD-PBE0": -2.81, "HISS": -2.69, "HSE06, relaxed": -1.97}, "formation_energy_eV": {"r²SCAN": 4.12, "HSE06": 3.89, "DD-PBE0": 3.52, "HISS": 3.74, "HSE06, relaxed": 3.85}, "of_which_the_images'_correction_in_r²SCAN_eV": 0.11, "to_add_for_a_free_energy_eV": {"against": "1 bar of N₂ and 0.2 bar of O₂", "100 °C": -0.05}}], "between_the_charges'_forms_in_r²SCAN_Å": {"+1 and 0": 1.1, "+1 and −1": 0.9, "0 and −1": 0.4}, "levels_from_the_conduction_edge_eV": {"(+1/−1)": {"r²SCAN": -0.71, "HSE06": -0.9, "DD-PBE0": -1.3, "HISS": -1.31, "HSE06, relaxed": -0.93}, "(+1/0)": {"r²SCAN": -0.8, "HSE06": -0.86, "DD-PBE0": -1.29, "HISS": -1.46, "HSE06, relaxed": -0.88}, "(0/−1)": {"r²SCAN": -0.62, "HSE06": -0.93, "DD-PBE0": -1.31, "HISS": -1.16, "HSE06, relaxed": -0.97}}, "those_levels_over_the_valence_edge_eV": {"(+1/−1)": {"r²SCAN": 0.74, "HSE06": 1.67, "DD-PBE0": 2.21, "HISS": 2.14, "HSE06, relaxed": 1.7}, "(+1/0)": {"r²SCAN": 0.65, "HSE06": 1.71, "DD-PBE0": 2.22, "HISS": 1.99, "HSE06, relaxed": 1.75}, "(0/−1)": {"r²SCAN": 0.83, "HSE06": 1.63, "DD-PBE0": 2.2, "HISS": 2.29, "HSE06, relaxed": 1.66}}, "correlation_energy_U,_the_second_electron's_level_less_the_first's_eV": {"r²SCAN": 0.18, "HSE06": -0.07, "DD-PBE0": -0.02, "HISS": 0.3, "HSE06, relaxed": -0.09}, "stablest_of_these_charges_at_the_conduction_edge,_before_any_hop": {"r²SCAN": "−1", "HSE06": "−1", "DD-PBE0": "−1", "HISS": "−1", "HSE06, relaxed": "−1"}, "those_methods_agree_on_it": true, "formation_energy_of_this_site's_bare_vacancy,_before_any_settling_elsewhere,_by_charge_eV": {"+2": {"r²SCAN": 3.52, "HSE06": 3.74, "DD-PBE0": 4.62, "HISS": 4.96, "HSE06, relaxed": 3.77}, "0": {"r²SCAN": 3.77, "HSE06": 3.61, "DD-PBE0": 3.69, "HISS": 4.1, "HSE06, relaxed": 3.6}}, "energy_of_filling_it_from_½N₂,_with_electrons_at_the_conduction_edge_eV": {"from charge 0 to −1": {"r²SCAN": 0.35, "HSE06": 0.28, "DD-PBE0": -0.17, "HISS": -0.37, "HSE06, relaxed": 0.25}, "from charge +2 to −1": {"r²SCAN": 0.6, "HSE06": 0.15, "DD-PBE0": -1.1, "HISS": -1.22, "HSE06, relaxed": 0.08}}, "note_on_the_runs": "A run of rough relaxations has up to four, with the time of all and the steps of the longest.", "run_times": ["rough r²SCAN relaxations of a search, in our DFT code, 25 runs (168 atoms): 73 to 2,640 s each on 4 vCPUs (AMD EPYC, Intel Xeon).", "relaxations with a learned potential, and not DFT, 2 runs (168 atoms): 6 to 7 s each on one shared H100.", "r²SCAN relaxation and single point, in our DFT code, 3 runs (168 atoms): 406 to 1,091 s each on 8 vCPUs (Intel Xeon).", "single points in HSE06, DD-PBE0, HISS, with the search for lower states, in our DFT code, 3 runs (168 atoms): 41 to 98 s each on one H100.", "HSE06 relaxation and single point, in our DFT code, 3 runs (168 atoms): 28 to 46 s each on one H100.", "r²SCAN force constants by finite differences, in our DFT code, 3 runs (168 atoms): 217 to 525 s each on 8 vCPUs (AMD EPYC, Intel Xeon).", "the molecule N₂ in each method, with its modes, in our DFT code (2 atoms): 578 s on 8 vCPUs (Intel Xeon).", "the molecule O₂ in each method, in our DFT code (2 atoms): 231 s on 8 vCPUs (AMD EPYC).", "rough r²SCAN relaxations of a search, in our DFT code (168 atoms): 45 s on 8 vCPUs (AMD EPYC).", "r²SCAN relaxation and single point, in our DFT code (168 atoms): 18 s on one H100.", "single points in HSE06, DD-PBE0, HISS, with the search for lower states, in our DFT code (168 atoms): 57 s on one H200.", "HSE06 relaxation and single point, in our DFT code (168 atoms): 29 s on one H200.", "single points in r²SCAN, HSE06, DD-PBE0, HISS, with the search for lower states, in our DFT code (168 atoms): 133 s on one H100.", "single points in HSE06, with the search for lower states, in our DFT code (168 atoms): 36 s on one H200."]}